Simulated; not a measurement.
{"conductor": "Au (fcc)", "boundary": "Σ5 (001) twist boundary", "disorientation_deg": 36.9, "series": ["The resistance of grain boundaries in Au (fcc): twist on (001)", "The resistance of the Σ5 (001) twist boundary in cubic conductors"], "method": "Landauer transmission at zero bias between two semi-infinite perfect crystals, from plane-wave PAW DFT in our DFT code, in r²SCAN, PBEsol, LAK (the meta-GGA of Lebeda, Aschebrock and Kümmel) and PBEsol+SOC (with spin–orbit coupling), all on one structure. The junction's potential comes from a slab of 120 atoms, with about 15 Å or more of each crystal, k-points that span 38 Å or more, a Gaussian smearing of 0.1 eV and no search for lower electronic states. Each crystal's potential comes from a bulk run of its own. The plane waves fade out smoothly around 420 eV in r²SCAN, 330 eV in PBEsol, 570 eV in LAK and 330 eV in PBEsol+SOC. The conductance per area, G, is averaged over the electrons' energies at 300 K, with the atoms at rest, and is summed over 986 inequivalent k-points in r²SCAN, which the program refined. With G₁ and G₂ the perfect crystals' ballistic conductances, the specific resistance is 1/G − (1/G₁ + 1/G₂)/2, a formula that takes the arriving electrons' directions to be randomised. 1 fΩ m² is 10⁻¹⁵ Ω m². In r²SCAN, PBEsol, LAK and PBEsol+SOC we left out the program's second self-consistent run, at 300 K and on refined k-points.", "structure_found_by": "The clean boundary is flat, ordered and at 0 K. 17,059 trials on interatomic potentials, ranked by the learned potential PET-MAD, proposed its forms. r²SCAN relaxed the best in a periodic bicrystal, whose boundaries are about 16 Å apart, and this is the lowest that ended soundly, or the simplest that ties with it. It was then set between two perfect crystals at r²SCAN's lattice, which were held at the offset of that bicrystal's grains, and r²SCAN relaxed the 21 Å between them again, in a slab with about 7 Å or more of each.", "tests": "On 15 ordered grain boundaries in 11 conductors, 25 Å of each crystal in the slab changed the resistance by at most 0.5%. Relaxing a region about 10 Å thicker around each of those boundaries changed its resistance by at most 2%. As a second code, SIESTA with TBtrans repeated 200 of our smaller ordered boundaries in PBEsol, on the same structures and by the same formula. Of those, 95 had a guest, and 183 were drawn at random. It gave no result on 2 more. Our DFT code's whole resistance differed from SIESTA's by a median 1.3%, and by at most 20%.", "lab_check": "This method missed its lab check. As a share of what measured polycrystals show for each boundary crossed, which is itself uncertain by up to twofold, the median resistance of clean coincidence boundaries was about 90% in Al, 20% in Cu and 20% in Ni. Against less certain measurements it was about 50% in Au and 80% in Mo. Aluminium's coherent twin resisted 9 times as much as in its one measurement, in each of two programs. Earlier studies by this method missed too, as real boundaries in bulk metals resisted more than the calculated ones.", "results": {"r²SCAN": {"specific_resistance_fOhm_m2": 0.26, "conductance_per_fOhm_m2": 0.7076, "perfect_crystal's_ballistic_conductance_per_fOhm_m2": 0.867, "percent_of_channels_reflected": 18.4, "percent_that_must_reflect_for_want_of_a_channel_at_the_same_wavevector_of_this_cell": 4.0, "program's_estimate_of_the_k_sum's_error_in_the_conductance_percent": 0.2}, "PBEsol": {"specific_resistance_fOhm_m2": 0.267, "conductance_per_fOhm_m2": 0.7025, "perfect_crystal's_ballistic_conductance_per_fOhm_m2": 0.865, "percent_of_channels_reflected": 18.7, "percent_that_must_reflect_for_want_of_a_channel_at_the_same_wavevector_of_this_cell": 4.0, "program's_estimate_of_the_k_sum's_error_in_the_conductance_percent": 0.3}, "LAK": {"specific_resistance_fOhm_m2": 0.247, "conductance_per_fOhm_m2": 0.7157, "perfect_crystal's_ballistic_conductance_per_fOhm_m2": 0.869, "percent_of_channels_reflected": 17.7, "percent_that_must_reflect_for_want_of_a_channel_at_the_same_wavevector_of_this_cell": 4.0, "program's_estimate_of_the_k_sum's_error_in_the_conductance_percent": 0.2}, "PBEsol+SOC": {"specific_resistance_fOhm_m2": 0.277, "conductance_per_fOhm_m2": 0.697, "perfect_crystal's_ballistic_conductance_per_fOhm_m2": 0.864, "percent_of_channels_reflected": 19.3, "percent_that_must_reflect_for_want_of_a_channel_at_the_same_wavevector_of_this_cell": 4.0, "program's_estimate_of_the_k_sum's_error_in_the_conductance_percent": 0.3}}, "range_across_methods_as_percent_of_their_mean": 11.6, "resistivity_that_one_such_boundary_across_a_line_every_10_nm_would_add_uOhm_cm": {"r²SCAN": 2.6, "PBEsol": 2.67, "LAK": 2.47, "PBEsol+SOC": 2.77}, "copper_calculated_likewise": {"boundary": "Σ5 (001) twist boundary", "specific_resistance_fOhm_m2": {"r²SCAN": 0.158, "PBEsol": 0.16, "LAK": 0.156}, "this_boundary's_over_that": {"r²SCAN": 1.6, "PBEsol": 1.7, "LAK": 1.6}}, "the_boundary": {"about": "In r²SCAN, for the clean boundary in the periodic bicrystal. A bond joins atoms within 3.52 Å. An atom is disturbed if its neighbours lie, as a root mean square, over a tenth of the shortest bond from their places in either grain.", "lattice_constants_A": [4.124, 4.124, 4.124], "energy_J_m2": 0.309, "excess_volume_A3_per_A2": 0.32, "repeat's_area_A2": 42.5, "the_boundary's_plane_is": "no mirror or glide plane", "disturbed_atoms_per_nm2": 23.5, "net_bonds_missing_per_nm2": 18.8, "shortest_distances_A": {"bicrystal": {"Au–Au": 2.69}, "bulk": {"Au–Au": 2.92}}}, "its_electrons": {"method": "r²SCAN", "percent_reflected_at_0.15_eV_below_the_Fermi_level_at_it_and_0.15_eV_above": [17, 18, 20], "least_and_most_Bader_charge_e": {"between_the_crystals": {"Au": [-0.01, 0.01]}, "in_the_lower_crystal": {"Au": 0.0}}}, "structure": {"repeat_in_the_plane_A": [[6.5214, 0.0, 0.0], [0.0, 6.5214, 0.0]], "lower_crystal": {"fills_the_heights_below_A": 5.314, "vectors_A": [[-1.3043, 2.6086, 0.0], [-2.6086, -1.3043, 0.0], [1.9564, -0.6521, 2.0622]], "atoms_A": [["Au", 5.217, 5.869, 8.407]]}, "atoms_between_A": [["Au", 3.257, 0.0, 6.347], ["Au", 0.651, 5.217, 6.347], ["Au", 4.561, 3.915, 6.347], ["Au", 1.955, 2.611, 6.347], ["Au", 5.867, 1.305, 6.346], ["Au", 3.906, 1.96, 8.406], ["Au", 5.211, 5.871, 8.406], ["Au", -0.005, 3.264, 8.406], ["Au", 1.299, 0.654, 8.406], ["Au", 2.603, 4.567, 8.416], ["Au", 5.86, 1.309, 10.465], ["Au", 4.564, 3.914, 10.475], ["Au", 1.945, 2.603, 10.474], ["Au", 3.254, 0.012, 10.474], ["Au", 0.634, 5.223, 10.473], ["Au", 2.594, 4.569, 12.459], ["Au", 5.236, 5.91, 12.555], ["Au", 1.256, 0.688, 12.557], ["Au", 6.48, 3.229, 12.559], ["Au", 3.937, 1.931, 12.558], ["Au", 3.186, 6.505, 14.536], ["Au", 4.53, 3.981, 14.537], ["Au", 0.656, 5.165, 14.541], ["Au", 2.003, 2.632, 14.543], ["Au", 5.845, 1.314, 14.9], ["Au", 2.577, 4.577, 16.668], ["Au", 6.42, 5.9, 17.024], ["Au", 1.242, 1.913, 17.029], ["Au", 3.89, 0.729, 17.028], ["Au", 5.236, 3.252, 17.033], ["Au", 1.941, 6.5, 19.009], ["Au", 4.484, 5.203, 19.009], ["Au", 3.185, 2.66, 19.012], ["Au", 0.643, 3.959, 19.012], ["Au", 5.825, 1.317, 19.108], ["Au", 3.855, 0.666, 21.093], ["Au", 5.165, 3.285, 21.093], ["Au", 1.264, 1.975, 21.094], ["Au", 6.474, 5.876, 21.094], ["Au", 2.56, 4.582, 21.102], ["Au", 5.816, 1.322, 23.152], ["Au", 0.598, 3.93, 23.161], ["Au", 4.512, 5.235, 23.161], ["Au", 1.902, 0.018, 23.161], ["Au", 3.208, 2.626, 23.161], ["Au", 3.856, 0.672, 25.221], ["Au", 2.551, 4.584, 25.222], ["Au", 1.246, 1.974, 25.221], ["Au", 6.463, 5.889, 25.221], ["Au", 5.161, 3.279, 25.221]], "upper_crystal": {"fills_the_heights_above_A": 26.254, "vectors_A": [[-2.6086, 1.3043, 0.0], [-1.3043, -2.6086, 0.0], [1.9564, 0.6521, 2.0622]], "atoms_A": [["Au", 1.895, 0.02, 23.16]]}}, "run_times": ["r²SCAN relaxation between two leads, in our DFT code (80 atoms): 13 s on one H200.", "r²SCAN transmission in our DFT code (120 atoms): 2,489 s on 32 vCPUs (Intel Xeon).", "PBEsol transmission in our DFT code (120 atoms): 1,551 s on 32 vCPUs (AMD EPYC).", "LAK transmission in our DFT code (120 atoms): 4,308 s on 32 vCPUs (AMD EPYC).", "PBEsol+SOC transmission in our DFT code (120 atoms): 643 s on one H100."]}